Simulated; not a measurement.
{"formula": "Zn2CoF6", "space_group": "R3", "property": "refractive index and optical absorption", "method": {"name": "r²SCAN+U by independent particles, moved to HSE06's gap, without excitons, local fields, phonons or spin–orbit coupling", "program": "dft", "known_error": "We have no test on magnets, and in our tests on 54 other crystals with direct gaps over 1.2 eV, it missed the refractive index measured below the gap by 3% on average."}, "notes": ["In a magnet one shift for all transitions is crude, and those within an ion's own shell, which colour many such crystals, are missing.", "The onsets share the error of HSE06's gap. In our tests on 44 magnetic insulators of 3d metals, HSE06 missed the measured gap, mostly an edge of absorption, by 0.7 eV on average, and was usually too wide.", "The remaining notes are on the crystal's structure and ground state.", "In our tests on five chlorides and bromides, the gap in r²SCAN with a U was up to 1.5 eV too narrow. We have tested no fluoride, whose gap may be several eV too narrow.", "r²SCAN+U can choose the wrong magnetic order, or give one to a crystal that really has none."], "caution": "The crystal's structure or ground state is in some doubt; see the notes after the results.", "structure": {"cell": {"a": 5.242, "c": 14.018}, "sites": [["Zn", "3a", 0, 0, 0], ["Zn", "3a", 0, 0, 0.2005], ["Co", "3a", 0, 0, 0.5038], ["F", "9b", 0.0005, 0.3474, 0.258], ["F", "9b", 0.0256, 0.6291, 0.7664]], "relaxed_in": "r²SCAN+U (U = 2.3 eV on Co)", "starting_structure": "a calculated one from the Alexandria database"}, "values": {"refractive_index_at_long_wavelengths": 1.51, "electronic_permittivity": 2.28, "refractive_index_at_589_nm": 1.52, "refractive_index_at_589_nm_by_polarisation": {"across c": 1.52, "along c": 1.51}, "birefringence_at_long_wavelengths": 0.01, "birefringence_at_589_nm": 0.011, "abbe_number": 67, "onset_of_direct_absorption_at_1_per_μm_eV": 6.03, "onset_above_band_gap_eV": 1.56, "onset_of_direct_absorption_at_10_per_μm_eV": 7.29, "direct_absorption_at_589_nm_per_μm": 0, "efficiency_of_an_ideal_solar_cell_0.5_μm_thick_by_direct_absorption_percent": 0.0}, "ground_state": {"method": "r²SCAN+U", "program": "dft", "energy_above_hull_meV_per_atom": 72, "magnetic_order": "antiferromagnetic", "kind_of_order_is_decided_in_this_method": false}, "notes_on_the_results": {"notes": ["Every transition is moved up by 0.97 eV, which makes the least direct gap 4.47 eV, as in HSE06. That is also its band gap.", "The transition across r²SCAN+U's least direct gap is forbidden or nearly so: its Kane energy 2|p|²/m is under 0.01 eV. The first transition at that point whose mean Kane energy is 1 eV or more lies 2.59 eV higher.", "Direct absorption that is under 1 per μm, but can still matter in a thick piece, begins at the least direct gap of 4.47 eV.", "Some polarisation reaches 1 per μm at 6.01 eV, and each has done so by 6.25 eV. But they don't all reach it at once until 6.45 eV. By axis, it is first reached at 6.04 eV across c and 6.02 eV along c.", "Up to 11 eV, the mean ε₂, smoothed, has peaks of 1.2 at 8.1 eV, 1.3 at 9.0 eV and 1.3 at 10.1 eV.", "The remaining notes are on the crystal's structure and ground state.", "The magnetic order is undecided, since the lowest states are too close to rank with confidence.", "The gap depends on the order: in r²SCAN+U and on the same k-points, another state, with a net moment of 3.0 μB per formula unit, has a gap that is 0.08 eV narrower."]}, "run_times": {"this_property": ["HSE06 single point with band energies (18 atoms, 24 k-points, bands at 4 k-points, spin-polarised): 73 s on 16 vCPUs (AMD EPYC).", "r²SCAN+U single point with independent-particle optics, 2 runs (18 atoms, 216 k-points, spin-polarised): 2.8 min (1 k-point for the optics, 40 empty bands) and 68 min (61 empty bands) on 16 vCPUs (AMD EPYC).", "Together these used 19 vCPU-hours."]}}